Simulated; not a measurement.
{"material": "amorphous In₆₉Ga₂₁Al₁₀ oxide", "nominal_atomic_percent": {"Al": 4.0, "Ga": 8.4, "In": 27.6, "O": 60.0}, "how_its_cells_were_made": "The learned potential PET-MAD-S 1.6 cooled 6 melts of about 100 atoms (starting temperature 3300 to 4000 K) at 74 to 87 K/ps, with its pressure corrected to DFT's, to 45% of their starting temperature, and then to 300 K in a few ps. VASP, in r²SCAN+rVV10 without spin, then relaxed each glass's atoms and volume at 0 K. Springs kept the hot anions from pairing. So fast a quench leaves more disorder than a real glass has, and the composition may really crystallise or unmix.", "cell": "Number 3 of 6. One cell's values scatter about the glass's.", "atoms_in_the_cell": {"Al": 4, "Ga": 8, "In": 28, "O": 60}, "structure": {"method": "A learned potential's quench, last relaxed in r²SCAN+rVV10 by our DFT code.", "cubic_cell_side_angstrom": 10.892, "positions_angstrom": {"Al": [[2.78, 4.19, 7.83], [4.12, 8.63, 3.59], [2.13, 10.19, 5.23], [9.97, 10.76, 7.7]], "Ga": [[6.93, 10.7, 8.12], [9.53, 8.28, 8.73], [3.24, 0.53, 1.67], [1.86, 8.51, 1.35], [7.08, 4.06, 10.42], [1.79, 6.51, 9.58], [7.69, 2.69, 7.72], [8.69, 0.5, 5.33]], "In": [[4.3, 0.89, 7.58], [9.53, 1.88, 0.01], [10.5, 4.31, 8.81], [7.82, 5.79, 3.5], [10.89, 2.55, 6.26], [5.37, 4.31, 5.43], [9.88, 9.54, 0.87], [1.47, 3.21, 1.19], [10.1, 8.16, 5.65], [5.07, 6.36, 8.66], [0.37, 0.71, 3.11], [2.59, 6.78, 6.02], [8.14, 5.7, 6.65], [2.76, 2.45, 4.56], [5.36, 0.28, 4.49], [8.53, 2.59, 2.96], [1.47, 1.09, 9.57], [2.13, 9.08, 7.98], [4.14, 3.38, 10.2], [6.12, 8.16, 5.91], [7.23, 7.62, 0.34], [5.16, 3.27, 2.3], [4.33, 9.11, 10.09], [9.96, 6.14, 0.97], [0.08, 5.06, 3.87], [7.85, 9.33, 3.19], [2.92, 5.7, 2.65], [6.26, 0.39, 0.72]], "O": [[2.85, 1.83, 0.18], [0.1, 9.39, 8.35], [2.25, 1.85, 2.66], [8.08, 8.53, 5.09], [8.54, 9.86, 8.4], [3.62, 4.3, 1.22], [3.03, 10.46, 6.65], [6.89, 3.95, 6.68], [8.53, 1.13, 7.1], [4.51, 1.95, 5.57], [4.95, 1.23, 2.55], [9.98, 10.26, 5.97], [10.51, 2.25, 1.89], [9.81, 10.15, 2.89], [2.33, 8.02, 10.49], [3.28, 7.74, 2.32], [4.43, 10.17, 1.0], [3.01, 5.12, 9.35], [3.84, 5.1, 6.74], [9.34, 4.65, 2.57], [5.72, 4.51, 9.28], [1.65, 10.32, 1.66], [5.9, 2.81, 0.36], [9.34, 3.87, 7.17], [1.59, 7.01, 7.82], [1.31, 0.83, 4.98], [1.01, 5.12, 1.86], [9.65, 1.93, 4.6], [3.01, 10.63, 9.2], [7.94, 1.54, 1.26], [1.3, 8.65, 5.58], [4.19, 7.69, 5.08], [9.19, 7.93, 10.48], [4.08, 8.12, 8.17], [7.41, 0.54, 4.05], [5.37, 7.31, 10.58], [6.21, 1.57, 8.22], [0.21, 1.23, 7.88], [8.19, 7.33, 2.22], [9.5, 6.13, 4.92], [5.94, 10.25, 6.55], [3.98, 4.18, 3.87], [1.02, 3.49, 4.74], [7.62, 9.65, 1.1], [6.74, 7.02, 7.59], [1.13, 4.03, 7.41], [0.4, 2.93, 10.22], [8.41, 3.08, 9.51], [6.05, 10.29, 9.71], [6.52, 6.08, 5.04], [0.13, 5.84, 10.05], [10.53, 0.15, 10.46], [3.35, 10.18, 3.93], [7.98, 5.49, 0.19], [5.78, 9.18, 3.67], [6.82, 3.79, 3.44], [9.58, 7.04, 7.43], [3.3, 2.59, 8.38], [1.74, 6.21, 4.27], [0.16, 7.87, 1.56]]}}, "density": {"method": "The volume that VASP's r²SCAN+rVV10 gave after the learned potential's quench.", "known_error": "It was 4% from the measured density (root mean square) in 45 oxide glasses and dense films.", "g_per_cm3": 6.22}, "thermal_conductivity": {"method": "Calculated by the harmonic theory of Allen and Feldman, in r²SCAN+rVV10 without spin, by our plane-wave PAW DFT code. That relaxed the cell's atoms again at its volume, to 0.003 eV/Å, and found its force constants by perturbation theory, at 500 eV and Γ. They were interpolated to 4×4×4 wavevectors, with the long-ranged forces of the Born charges. A mode's diffusivity sums its couplings to the others by the heat flux, and we gave that sum's delta function a Gaussian's standard deviation of 1.1 meV, which is four spacings of the lower half of the modes. The modes have Bose–Einstein statistics, and the structure is frozen at every temperature. Anharmonicity, the long free paths of sound waves, any electrons' heat and a film's interfaces are left out.", "known_error": "It usually reads low, and it failed its check on films. For about 55 bulk oxide glasses at room temperature, it gave a median 0.8 of the measured value, and 0.65 to 1.1 for eight in ten. About a quarter of those were measured as diffusivities, which we multiplied by our own heat capacities. For 19 oxide and nitride films the median was 0.8 too, but that range was 0.5 to 1.6, and it predicted the changes between one laboratory's films no better than assuming none. In–Zn and In–Ga–Zn oxides read 0.45 to 0.75, and no oxide of Hf or Zr could be checked. Other temperatures are nearly unchecked, and the cold values can be much lower still, as Si₃N₄'s was at 100 K.", "at_300_k_w_per_m_k": 0.776, "along_x_y_and_z_at_300_k_w_per_m_k": [0.837, 0.731, 0.76], "by_temperature_w_per_m_k": {"100 K": 0.447, "150 K": 0.581, "200 K": 0.672, "250 K": 0.733, "300 K": 0.776, "400 K": 0.828, "500 K": 0.856, "600 K": 0.872}}, "dielectric_response": {"method": "Perturbation theory in r²SCAN+rVV10 by our DFT code, on a shifted 2×2×2 mesh, with the ions' part from the harmonic modes at Γ. One soft mode can dominate that part in a cell.", "known_error": "These weren't themselves checked against measurements. In 356 oxide cells both constants were a median 2% above those of a method in VASP, whose static constant erred by about 25% against measured oxides. That one was 1.6 to 1.8 times too high for five of nine films with much La or Zr, and only 0.4 to 0.6 of the four highest measured constants, those of Nb₂O₅, SrTa₂O₆, LaLuO₃ and a bismuth borate.", "electronic_dielectric_constant": 4.16, "static_dielectric_constant": 15.3, "mean_born_charges_e": {"Al": 2.71, "Ga": 2.94, "In": 3.23, "O": -2.08}}, "run_times": ["r²SCAN+rVV10 relaxation, perturbation theory with a field and Allen–Feldman sums in our DFT code (100 atoms): 630 s on 16 vCPUs (AMD EPYC)."]}